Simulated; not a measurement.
{"formula": "Ni", "space_group": "Fm-3m", "property": "magnetic ground state among collinear orders", "method": {"name": "r²SCAN", "program": "dft", "known_error": "On metals of V to Ni other than oxides and halides in our tests, it told rightly whether a magnet has a net moment or is an antiferromagnet in 82 of 96, made strong magnets' net moments 14% too large on average, and gave moments to 13 of 22 that have no magnetic order."}, "notes": ["The moments are spins alone, and a site's is that within a sphere whose radius is about 0.4 of its atom's shortest bond.", "Moments that are too large can reverse the polarisation's sign, as they do in iron.", "In our tests r²SCAN made most magnetic metals' net moments too large, a few by over half. A weak moment can be several times too large, and even a large one may not be real."], "caution": "Some of these results are doubtful; see the notes after them.", "values": {"magnetic_order": "ferromagnetic", "kind_of_order_is_decided_in_this_method": true, "net_moment_μB_per_formula_unit": 0.74, "magnetisation_T": 0.82, "site_moments_μB": {"Ni": 0.81}, "spin_polarisation_at_fermi_level_percent": -76, "list_of_orders_from_another_structure_or_filling": [{"order": "parallel spins", "energy_meV_per_magnetic_atom": 0}, {"order": "spins opposed in 1/4 of the Ni–Ni pairs at 2.40 Å and 1/3 at 2.77 Å (0.5 μB on Ni)", "energy_meV_per_magnetic_atom": 47}, {"order": "spins opposed in half of the Ni–Ni pairs at 2.40 Å and 1/3 at 2.77 Å (0.5 μB on Ni)", "energy_meV_per_magnetic_atom": 49}, {"order": "spins opposed in half of the Ni–Ni pairs at 2.40 Å and 2/3 at 2.77 Å (0.2 μB on Ni)", "energy_meV_per_magnetic_atom": 55}]}, "measured": ["The measured magnetic order is ferromagnetic (quoted by Roman et al., arXiv:0905.0152, 2009).", "The measured net moment is 0.616 μB per formula unit, extrapolated to 0 K (quoted by Jones et al., arXiv:2203.11238, 2022).", "A real order can be non-collinear, or repeat over a longer distance than any of the few arrangements that are calculated.", "A measured moment includes the orbital part, which a calculation without spin–orbit coupling leaves out.", "Measured: ordered moment 0.6 μB (for Ni, reduced to saturation at 0 K).", "Measured: ordered moment 0.6 μB (fcc, for Ni, 0 K, neutron diffraction).", "Measured: ordered moment 0.62 μB (for Ni, neutron scattering).", "Measured: saturation magnetisation 0.61 T (fcc, 293 K).", "Measured: saturation magnetisation 0.609 T (300 K).", "Measured: saturation magnetisation 0.641 T (0 K).", "Measured: saturation moment per atom 0.615 μB (fcc, 0 K).", "Measured: saturation moment per atom 0.6 μB (bulk value).", "Measured: saturation moment per atom 0.6 μB (fcc)."], "structure": {"cell": {"a": 3.478}, "sites": [["Ni", "4a", 0, 0, 0]], "relaxed_in": "r²SCAN", "starting_structure": "a calculated one from the Open Quantum Materials Database"}, "ground_state": {"method": "r²SCAN", "program": "dft", "energy_above_hull_meV_per_atom": 0}, "notes_on_the_results": {"notes": ["By their coarse meshes of k-points, the list's energies can be several meV off.", "The runs in the list of orders had another structure, spin state or filling of the orbitals than the ground state, so their energies don't measure the coupling of its spins.", "The polarisation is averaged over about 0.1 eV, and is negative since it favours the minority spin.", "The crystal's relaxation began in space group Im-3m with 1 atom in the primitive cell, and didn't keep that symmetry.", "Only estimates put some other structures of this formula higher, so one may still be lower. They rest partly on a stored DFT result in the DFT code's r²SCAN, and partly on a structure that a learned potential relaxed, and DFT didn't.", "This is the lowest state found from seven collinear starts. The list's distances and energies, per Ni, are from rougher runs with fewer k-points, on the structure to which parallel spins first relaxed. One opposed order ends in a cell of another shape, which differs from this one by a strain of up to 35%, and lies 112 meV per Ni above this state. That isn't a coupling of the spins. The list leaves out the state without moments, which lies at +56.", "Parallel spins gain 120 meV per Ni by a distortion that changes the crystal's symmetry, to which an opposed order led."]}}